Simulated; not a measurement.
{"formula": "Sn5SbTe4", "space_group": "I4/m", "property": "electric field gradients and quadrupole couplings", "method": {"name": "r²SCAN+rVV10", "program": "dft", "known_error": "In our tests on 74 crystals, 83 quadrupole couplings of various elements lay typically 10% from the measured ones, and within 25% four times in five, though small ones can be far off."}, "notes": ["The gradients are for atoms at rest. Vzz is the tensor's principal value of largest size. A coupling is the size of eQVzz/h, for the isotope's tabulated quadrupole moment Q (Stone, IAEA, INDC(NDS)-0833, 2021). A site's number counts its element's sites in the structure's order.", "Spin–orbit coupling is left out, which can move the gradients at and beside Sn, Sb and Te. In our tests it moved some heavy elements' by next to nothing, and Bi's in Bi₂Se₃ by over half."], "caution": "Some of these results are doubtful; see the notes after them.", "values": {"sites": {"Sn1": {"Vzz_1e21_V_per_m2": -11.3, "asymmetry": 0.0}, "Sn2": {"Vzz_1e21_V_per_m2": -5.29, "asymmetry": 0.08}, "Sb": {"Vzz_1e21_V_per_m2": 7.4, "asymmetry": 0.0, "Vzz_axis": "along c (towards a neighbouring Sn)", "isotope": "121Sb", "quadrupole_coupling_size_MHz": 97.1, "highest_NQR_line_MHz": 29.1}, "Te": {"Vzz_1e21_V_per_m2": 2.56, "asymmetry": 0.71}}}, "structure": {"cell": {"a": 9.938, "c": 6.244}, "sites": [["Sn", "2a", 0, 0, 0], ["Sn", "8h", 0.2094, 0.4007, 0], ["Sb", "2b", 0, 0, 0.5], ["Te", "8h", 0.1003, 0.7, 0]], "relaxed_in": "r²SCAN+rVV10", "starting_structure": "a calculated one from the Alexandria database"}, "ground_state": {"method": "r²SCAN+rVV10", "program": "dft", "energy_above_hull_meV_per_atom": 16, "magnetic_order": "none"}, "notes_on_the_results": {"notes": ["By Löwdin's projections, Sb's p orbital along the axis of Vzz holds 1.12 electrons, and the two across it 1.17 each on average. These counts move charge from anions to cations, so they compare only between sites with like neighbours, and to about 0.03 electron. In our tests an imbalance of under 0.2 electron followed the gradient poorly.", "At Sn1, Sn2 and Te, a coarser mesh of k-points may change the gradient by up to a quarter, or by 0.04 × 10²¹ V/m² where it is small."]}, "run_times": {"this_property": ["r²SCAN+rVV10 single point with electric field gradients, 2 runs (10 atoms): 15 s (640 k-points) and 20 s (1,296 k-points) on 16 vCPUs (AMD EPYC).", "r²SCAN+rVV10 single point (10 atoms, 320 k-points): 13 s on 16 vCPUs (AMD EPYC).", "Together these used 13 vCPU-minutes."]}}